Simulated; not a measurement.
{"formula": "BaZnTe2O7", "space_group": "Ama2", "property": "phonon spectrum", "method": {"name": "harmonic phonons by finite displacements in r²SCAN", "program": "The DFT code for the forces and phonopy 4.13 for the interpolation, with our own scripts for the force constants and sums", "known_error": "In our tests of r²SCAN on insulators without moments, the highest optical frequency at Γ, without any longitudinal shift, was typically 1.3% from the measured one (91 crystals) and the entropy at 298 K 1.2% (62), with nine in ten within about 6 and 4%, but one soft polar mode was 30% too low."}, "notes": ["The force constants are from frozen waves at 6 distinct wavevectors, on a superlattice that is at least 11 Å across.", "The LO–TO splitting is from Born charges and ε∞ found by perturbation theory with r²SCAN.", "The optical frequencies at Γ are without the shift of the longitudinal modes.", "The sums over the modes are given whether or not the crystal survives to each temperature, and leave out anharmonicity and thermal expansion.", "An instability between the calculated wavevectors could be missed, as could a weak one to a uniform strain.", "The Debye temperature is that of a Debye spectrum with the same mean frequency, and can lie far from the usual one, which rests on the sound waves.", "The dispersion's lines are in the reciprocal axes of the conventional cell, and run from Γ up to the wave that doubles the primitive cell. A point with * is interpolated, which is least sure for the lowest branches, and can make a real mode imaginary. At ζ = 0 the longitudinal modes have their shift for that direction.", "Wavevectors q are in the reciprocal axes of the conventional cell. After ≡ comes the shortest equivalent one.", "The values leave out spin–orbit coupling.", "The remaining notes are on the crystal's structure and ground state.", "The gap of an oxide of Zn, Cd, In or tetravalent Sn in r²SCAN is often half the real one."], "values": {"has_imaginary_modes": false, "highest_frequency_cm-1": 797, "optical_frequencies_at_gamma_cm-1": [60, 68, 83, 87, 98, 98, 99, 104, 107, 116, 116, 118, 125, 128, 147, 147, 160, 164, 176, 182, 188, 224, 225, 237, 237, 242, 266, 288, 292, 300, 302, 312, 324, 333, 353, 358, 367, 381, 388, 389, 394, 412, 419, 441, 446, 454, 484, 504, 532, 538, 604, 607, 614, 631, 638, 641, 668, 694, 699, 733, 742, 782, 787], "highest_longitudinal_frequency_at_gamma_cm-1": 797, "frequencies_at_zone_boundary_cm-1": {"q = (0, 0, 1) ≡ (0, 1, 0)": [34, 42, 42, 62, 70, 86, 90, 91, 91, 98, 102, 109, 110, 114, 120, 134, 134, 143, 148, 165, 166, 172, 189, 190, 221, 228, 239, 239, 241, 267, 283, 296, 297, 304, 306, 323, 334, 360, 364, 371, 381, 387, 391, 392, 424, 425, 441, 453, 460, 485, 531, 537, 537, 606, 606, 613, 636, 636, 647, 686, 696, 697, 733, 743, 790, 794], "q = (0, 1/2, 1/2)": [52, 54, 61, 68, 71, 87, 89, 93, 96, 103, 106, 113, 117, 123, 128, 128, 133, 140, 146, 164, 172, 176, 182, 188, 203, 213, 220, 220, 223, 255, 283, 298, 305, 320, 326, 340, 353, 356, 358, 369, 382, 390, 406, 416, 419, 438, 448, 466, 469, 503, 508, 514, 538, 588, 624, 633, 637, 638, 675, 695, 696, 698, 729, 744, 785, 788], "q = (1/2, 0, 1) ≡ (1/2, 1, 0)": [65, 65, 72, 72, 80, 80, 88, 88, 110, 110, 112, 112, 127, 127, 143, 143, 162, 162, 173, 173, 192, 192, 203, 203, 220, 220, 246, 246, 259, 259, 282, 282, 314, 314, 335, 335, 344, 344, 365, 365, 372, 372, 395, 395, 416, 416, 454, 454, 472, 472, 504, 504, 596, 596, 608, 608, 619, 619, 694, 694, 725, 725, 752, 752, 780, 780], "q = (1/2, 0, 0)": [67, 67, 74, 74, 86, 86, 93, 93, 102, 102, 112, 112, 125, 125, 142, 142, 160, 160, 173, 173, 190, 190, 206, 206, 218, 218, 249, 249, 260, 260, 282, 282, 315, 315, 331, 331, 345, 345, 364, 364, 374, 374, 410, 410, 420, 420, 435, 435, 477, 477, 502, 502, 593, 593, 608, 608, 619, 619, 694, 694, 725, 725, 753, 753, 783, 783], "q = (1/2, 1/2, 1/2)": [70, 75, 75, 77, 85, 86, 94, 103, 106, 112, 116, 117, 132, 132, 148, 148, 157, 158, 171, 172, 187, 187, 191, 193, 218, 220, 244, 245, 256, 258, 297, 297, 312, 313, 315, 321, 328, 330, 376, 383, 388, 401, 406, 414, 428, 429, 464, 465, 467, 467, 484, 485, 568, 571, 620, 622, 634, 635, 698, 698, 721, 721, 754, 755, 774, 776]}, "dispersion_cm-1": {"(ζ, 0, 0)": {"ζ = 0": [0, 0, 0, 60, 78, 83, 87, 97, 98, 99, 105, 107, 116, 116, 118, 125, 128, 147, 147, 160, 164, 176, 182, 206, 224, 225, 237, 242, 242, 272, 288, 300, 302, 312, 324, 326, 353, 358, 367, 378, 381, 388, 389, 394, 412, 421, 441, 446, 454, 484, 504, 532, 544, 604, 607, 614, 631, 638, 650, 668, 699, 733, 742, 771, 782, 787], "ζ = 1/4*": [37, 38, 67, 78, 83, 86, 94, 94, 100, 104, 113, 114, 121, 123, 125, 146, 149, 154, 156, 164, 168, 179, 181, 215, 217, 227, 230, 247, 252, 275, 285, 291, 294, 313, 330, 335, 346, 360, 360, 368, 380, 382, 398, 400, 419, 422, 437, 441, 462, 482, 502, 517, 568, 600, 603, 610, 621, 639, 673, 678, 718, 733, 735, 767, 782, 787], "ζ = 1/2": [67, 67, 74, 74, 86, 86, 93, 93, 102, 102, 112, 112, 125, 125, 142, 142, 160, 160, 173, 173, 190, 190, 206, 206, 218, 218, 249, 249, 260, 260, 282, 282, 315, 315, 331, 331, 345, 345, 364, 364, 374, 374, 410, 410, 420, 420, 435, 435, 477, 477, 502, 502, 593, 593, 608, 608, 619, 619, 694, 694, 725, 725, 753, 753, 783, 783]}, "(0, ζ, 0)": {"ζ = 0": [0, 0, 0, 60, 68, 83, 87, 98, 98, 99, 104, 107, 116, 118, 125, 128, 144, 147, 147, 160, 170, 177, 182, 188, 224, 225, 237, 237, 242, 266, 288, 292, 300, 302, 312, 324, 333, 353, 364, 367, 383, 388, 389, 394, 419, 433, 446, 454, 455, 484, 532, 536, 538, 604, 611, 614, 631, 638, 641, 690, 694, 699, 734, 742, 787, 797], "ζ = 1/2*": [23, 24, 42, 55, 66, 85, 87, 93, 98, 99, 103, 109, 114, 115, 124, 131, 138, 145, 147, 162, 168, 174, 187, 188, 222, 226, 237, 238, 241, 267, 285, 293, 300, 302, 309, 323, 334, 357, 365, 368, 382, 388, 390, 392, 422, 429, 443, 454, 458, 485, 531, 537, 538, 605, 609, 613, 633, 640, 642, 688, 695, 698, 733, 743, 788, 796], "ζ = 1": [34, 42, 42, 62, 70, 86, 90, 91, 91, 98, 102, 109, 110, 114, 120, 134, 134, 143, 148, 165, 166, 172, 189, 190, 221, 228, 239, 239, 241, 267, 283, 296, 297, 304, 306, 323, 334, 360, 364, 371, 381, 387, 391, 392, 424, 425, 441, 453, 460, 485, 531, 537, 537, 606, 606, 613, 636, 636, 647, 686, 696, 697, 733, 743, 790, 794]}, "(0, 0, ζ)": {"ζ = 0": [0, 0, 0, 60, 68, 83, 88, 97, 98, 100, 104, 107, 116, 116, 121, 125, 128, 147, 147, 164, 176, 177, 188, 193, 224, 226, 237, 237, 242, 266, 288, 292, 302, 312, 324, 333, 339, 358, 358, 381, 384, 388, 394, 412, 419, 423, 441, 454, 472, 502, 504, 533, 538, 607, 614, 631, 636, 641, 668, 694, 698, 699, 733, 744, 782, 788], "ζ = 1/2*": [52, 52, 61, 73, 74, 82, 85, 96, 97, 100, 107, 114, 116, 122, 128, 129, 130, 143, 146, 164, 172, 176, 182, 188, 203, 213, 220, 220, 223, 255, 283, 298, 305, 322, 325, 340, 354, 356, 356, 371, 382, 388, 406, 415, 422, 436, 448, 467, 468, 504, 507, 514, 538, 588, 626, 633, 633, 638, 683, 689, 696, 698, 729, 744, 786, 787], "ζ = 1": [34, 42, 42, 62, 70, 86, 90, 91, 91, 98, 102, 109, 110, 114, 120, 134, 134, 143, 148, 165, 166, 172, 189, 190, 221, 228, 239, 239, 241, 267, 283, 296, 297, 304, 306, 323, 334, 360, 364, 371, 381, 387, 391, 392, 424, 425, 441, 453, 460, 485, 531, 537, 537, 606, 606, 613, 636, 636, 647, 686, 696, 697, 733, 743, 790, 794]}}, "density_of_states": {"bin_width_cm-1": 40, "percent_of_modes": [0, 6, 13, 8, 8, 7, 4, 6, 6, 7, 5, 5, 4, 1, 2, 6, 2, 3, 5, 3]}, "mean_frequency_cm-1": 340, "mean_frequency_by_element_cm-1": {"Ba": 95, "Zn": 182, "Te": 216, "O": 433}, "debye_temperature_of_the_mean_frequency_K": 652, "widest_gap_cm-1": 0, "zero_point_energy_meV_per_atom": 63.2, "vibrational_free_energy_meV_per_atom": {"50 K": 63, "100 K": 61, "200 K": 50, "298 K": 31, "600 K": -64, "1000 K": -245}, "vibrational_entropy_J_per_K_mol_atoms": {"50 K": 1.9, "100 K": 6.4, "200 K": 14.9, "298 K": 22.0, "600 K": 37.1, "1000 K": 49.2}, "isochoric_heat_capacity_J_per_K_mol_atoms": {"50 K": 4.0, "100 K": 9.1, "200 K": 15.8, "298 K": 19.4, "600 K": 23.2, "1000 K": 24.3}, "isochoric_specific_heat_at_298_K_J_per_g_K": 0.374, "mean_on_site_force_constant_N_per_m": {"Ba": 84, "Zn": 154, "Te": 577, "O": 213}, "rms_displacement_along_one_axis_at_298_K_Å": {"Ba": 0.09, "Zn": 0.08, "Te": 0.07, "O": 0.093}, "rms_displacement_along_one_axis_at_0_K_Å": {"Ba": 0.038, "Zn": 0.041, "Te": 0.031, "O": 0.058}, "rms_displacement_by_axis_at_298_K_Å": {"Ba": {"a": 0.092, "b": 0.093, "c": 0.084}, "Zn": {"a": 0.075, "b": 0.088, "c": 0.078}, "Te": {"a": 0.068, "b": 0.074, "c": 0.068}, "O": {"a": 0.093, "b": 0.103, "c": 0.084}}}, "structure": {"cell": {"a": 5.56, "b": 15.405, "c": 7.323}, "sites": [["Ba", "4b", 0.25, 0.2105, 0], ["Zn", "4b", 0.25, 0.1152, 0.4838], ["Te", "4b", 0.25, 0.4223, 0.7385], ["Te", "4b", 0.25, 0.4266, 0.2547], ["O", "4a", 0, 0, 0.1287], ["O", "4b", 0.25, 0.3654, 0.4985], ["O", "4b", 0.25, 0.4841, 0.9669], ["O", "8c", 0.006, 0.1443, 0.6894], ["O", "8c", 0.0061, 0.3442, 0.8092]], "relaxed_in": "r²SCAN", "starting_structure": "a measured one from the Crystallography Open Database"}, "ground_state": {"method": "r²SCAN", "program": "dft", "energy_above_hull_meV_per_atom": 0, "magnetic_order": "none"}, "notes_on_the_results": {"notes": ["The zone's boundary is listed only where a wave doubles the cell. The softest mode there has 55% of its kinetic energy on Te and 31% on O, and moves the atoms mostly along a. O moves furthest.", "The spectrum has no gap wider than 6 cm⁻¹."]}, "run_times": {"this_property": ["r²SCAN single point (22 atoms, 96 k-points): 49 s on 4 vCPUs (AMD EPYC).", "r²SCAN single point, 166 runs: from 16 s (22 atoms, 96 k-points) to 67 s (44 atoms, 48 k-points) on 16 vCPUs (AMD EPYC), summing to 97 min.", "r²SCAN DFPT permittivity and Born charges with their ground state (22 atoms, 48 k-points, further k-points of its own for the field's response): 41 s on 16 vCPUs (AMD EPYC).", "phonopy, phonon spectrum and thermal properties from given force constants (22 atoms): 15 s on 4 vCPUs (Intel Xeon).", "phonopy, phonon density of states from given force constants (22 atoms): 5 s on 4 vCPUs (Intel Xeon).", "phonopy, phonon dispersion from given force constants (22 atoms): 2 s on 4 vCPUs (Intel Xeon).", "Together these used 26 vCPU-hours."]}}